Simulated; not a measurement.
{"material": "amorphous Ge₁₃Se₅₃S₂₆Te₈", "nominal_atomic_percent": {"Ge": 13.0, "S": 26.0, "Se": 53.0, "Te": 8.0}, "how_its_cells_were_made": "A learned potential (a NEP) cooled 6 melts of about 100 atoms (starting temperature 1200 K) at 0.7 K/ps, under 0.3 GPa, and another, PET-MAD, annealed them. VASP, in r²SCAN+rVV10 without spin, then relaxed each glass's atoms and volume at 0 K. The melts were cooled under a load, which was chosen to bring six trial glasses near their measured densities. So fast a quench leaves more disorder than a real glass has, and the composition may really crystallise or unmix.", "cell": "Number 2 of 6. One cell's values scatter about the glass's.", "atoms_in_the_cell": {"Ge": 13, "S": 26, "Se": 53, "Te": 8}, "structure": {"method": "A learned potential's quench, last relaxed in r²SCAN+rVV10 by our DFT code.", "cubic_cell_side_angstrom": 14.402, "positions_angstrom": {"Ge": [[5.27, 5.09, 4.62], [2.36, 10.33, 13.42], [2.43, 9.19, 6.03], [4.89, 8.47, 12.13], [2.55, 2.64, 4.14], [5.11, 14.04, 3.94], [5.65, 10.55, 5.48], [9.0, 12.34, 11.08], [12.39, 10.67, 10.08], [5.28, 2.6, 2.03], [0.73, 13.17, 13.33], [9.01, 10.21, 8.57], [14.2, 10.92, 7.05]], "S": [[14.01, 0.96, 5.58], [2.14, 13.85, 0.54], [5.8, 7.05, 13.59], [8.2, 10.28, 10.66], [2.66, 8.37, 12.38], [10.06, 4.95, 1.23], [0.07, 6.99, 0.22], [8.36, 11.29, 0.54], [14.13, 8.73, 7.57], [10.23, 4.55, 13.66], [9.42, 6.22, 4.43], [12.84, 1.24, 13.94], [8.8, 4.19, 9.52], [5.15, 7.7, 10.01], [7.14, 7.24, 10.04], [4.53, 8.63, 5.65], [0.69, 10.4, 0.57], [4.58, 14.35, 12.16], [6.46, 5.84, 6.4], [0.68, 0.02, 1.88], [13.68, 11.67, 14.15], [13.61, 9.21, 11.29], [2.37, 8.66, 2.77], [1.14, 8.3, 4.38], [5.15, 13.45, 6.98], [5.63, 11.53, 7.51]], "Se": [[13.8, 12.25, 8.97], [0.22, 2.85, 4.63], [8.44, 4.98, 6.01], [4.44, 13.92, 10.01], [5.39, 6.64, 2.82], [8.85, 2.84, 13.17], [6.04, 1.6, 12.18], [14.09, 0.57, 12.2], [6.75, 14.33, 5.65], [6.43, 3.11, 4.03], [4.7, 11.7, 3.65], [3.02, 0.43, 4.82], [11.89, 5.58, 9.41], [8.44, 13.79, 12.82], [5.6, 10.71, 12.52], [8.11, 13.57, 9.25], [2.98, 3.09, 1.86], [11.66, 3.72, 2.21], [7.76, 9.37, 1.5], [2.83, 2.22, 8.06], [2.32, 0.32, 9.35], [13.41, 12.23, 3.75], [9.64, 1.95, 7.09], [7.76, 2.49, 8.36], [7.87, 9.78, 5.15], [11.34, 8.79, 14.4], [11.29, 12.1, 11.61], [3.12, 4.56, 5.46], [11.15, 7.22, 5.33], [9.49, 12.98, 3.43], [12.54, 5.29, 5.63], [7.54, 5.16, 10.95], [10.48, 2.63, 3.92], [12.84, 7.49, 1.49], [10.27, 11.86, 1.49], [7.81, 8.65, 7.22], [12.55, 14.36, 4.23], [14.3, 1.92, 1.05], [13.15, 2.07, 8.74], [4.4, 10.83, 0.14], [1.91, 11.51, 6.18], [13.83, 4.92, 13.77], [9.17, 12.36, 7.54], [3.18, 6.75, 2.06], [11.19, 9.29, 8.55], [6.23, 3.99, 0.4], [1.83, 8.28, 8.13], [5.65, 0.26, 1.71], [4.83, 3.49, 12.99], [1.94, 11.93, 11.74], [13.5, 5.57, 7.76], [1.42, 4.15, 12.95], [12.4, 10.99, 5.46]], "Te": [[1.51, 5.33, 10.61], [11.83, 7.85, 12.14], [12.37, 3.35, 10.8], [11.34, 0.38, 8.25], [8.09, 7.69, 14.04], [10.18, 1.26, 11.63], [3.66, 4.03, 9.64], [8.86, 0.96, 2.82]]}}, "density": {"method": "The volume that VASP's r²SCAN+rVV10 gave after the learned potential's quench.", "known_error": "It was about 4% under the measured density in 32 chalcogenide glasses and films.", "g_per_cm3": 3.88}, "thermal_conductivity": {"method": "Calculated by the harmonic theory of Allen and Feldman, in r²SCAN+rVV10 without spin, by our plane-wave PAW DFT code. That relaxed the cell's atoms again at its volume, to 0.003 eV/Å, and found its force constants by perturbation theory, at 300 eV and Γ. They were interpolated to 4×4×4 wavevectors, with the long-ranged forces of the Born charges. A mode's diffusivity sums its couplings to the others by the heat flux, and we gave that sum's delta function a Gaussian's standard deviation of 0.42 meV, which is four spacings of the lower half of the modes. The modes have Bose–Einstein statistics, and the structure is frozen at every temperature. Anharmonicity, the long free paths of sound waves, any electrons' heat and a film's interfaces are left out.", "known_error": "It usually reads low, and it failed its check on changes. For about 35 chalcogenide glasses and films at room temperature, it gave a median of about 0.75 of the measured value, and 0.6 to 1.15 for eight in ten. Most bulk selenides read about 0.7, as did Ge₂Sb₂Te₅, the best-measured film, while one laboratory's films and two Te-rich glasses mostly read high. It followed the changes among bulk Ge–Ga–Se glasses, but among like tellurides it did worse than assuming none. Other temperatures are unchecked, and many such glasses soften or crystallise below 600 K.", "at_300_k_w_per_m_k": 0.114, "along_x_y_and_z_at_300_k_w_per_m_k": [0.121, 0.124, 0.0984], "by_temperature_w_per_m_k": {"100 K": 0.106, "150 K": 0.111, "200 K": 0.113, "250 K": 0.114, "300 K": 0.114, "400 K": 0.115, "500 K": 0.115, "600 K": 0.115}}, "dielectric_response": {"method": "Perturbation theory in r²SCAN+rVV10 by our DFT code, on one shifted k-point, with the ions' part from the harmonic modes at Γ. One soft mode can dominate that part in a cell.", "known_error": "These weren't checked against measurements, and defect levels in a quenched cell's gap can inflate them. In 99 chalcogenide cells the electronic constant was a median 6% above that of a method in VASP, and the static one 9%.", "electronic_dielectric_constant": 6.51, "static_dielectric_constant": 8.52, "mean_born_charges_e": {"Ge": 2.45, "S": -0.58, "Se": -0.42, "Te": 0.67}}, "run_times": ["r²SCAN+rVV10 relaxation, perturbation theory with a field and Allen–Feldman sums in our DFT code (100 atoms): 870 s on 16 vCPUs (AMD EPYC)."]}